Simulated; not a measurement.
{"formula": "Mn3TeO6", "space_group": "R-3", "property": "magnetic ordering temperature, exchange couplings and magnons", "method": {"name": "r²SCAN+U (U = 1.7 eV on Mn) fit to collinear orders' energies, with a classical Monte Carlo", "program": "The DFT code and UppASD 6.0.2", "known_error": "On oxides and fluorides with a U it was mostly too low, and came within a quarter of the measured ordering temperature for 7 of 9 in our first test but only 1 of 11 in a second, where it gave 0.1 to 2 times the measured one, and it was far too high for a ferromagnetic iodide."}, "notes": ["These values belong to the calculated collinear order, which may well not be the real one, and another order would have others.", "The couplings are from the energies of collinear orders, with the relaxed crystal held. 23 runs were made, in cells of up to 40 atoms. The k-meshes have 18 to 54 points.", "The model leaves out anisotropy, which can hold a collinear order against a small gain.", "The Curie–Weiss temperature is much rougher than an ordering temperature, and can have the wrong sign where couplings compete.", "A coupling's neighbours are the number of such pairs that an atom of its first site has, on average.", "With the same couplings, quantum spins S would have mean-field and Curie–Weiss temperatures (S + 1)/S times as large as these classical ones.", "With a U the couplings and magnons may still be too strong. Classical spins order too low, which can hide that in the temperature.", "The values leave out spin–orbit coupling.", "The remaining notes are on the crystal's structure and ground state.", "In our tests on oxides of divalent Mn or Ni, the gap in r²SCAN with a U was mostly too narrow, by up to 1.8 eV.", "r²SCAN+U can choose the wrong magnetic order, or give one to a crystal that really has none."], "caution": "Some of these results are doubtful; see the notes after them.", "structure": {"cell": {"a": 8.885, "c": 10.714}, "sites": [["Mn", "18f", 0.0382, 0.264, 0.2134], ["Te", "3a", 0, 0, 0], ["Te", "3b", 0, 0, 0.5], ["O", "18f", 0.0265, 0.1831, 0.889], ["O", "18f", 0.0318, 0.1974, 0.403]], "relaxed_in": "r²SCAN+U (U = 1.7 eV on Mn)", "starting_structure": "a measured one from the Crystallography Open Database"}, "values": {"neel_temperature_K": null, "mean_field_temperature_K": null, "curie_weiss_temperature_K": -79, "model_keeps_the_order": false, "magnon_bandwidth_meV": null, "mean_spins_with_what_they_induce_μB": {"Mn": 5.0}, "chief_couplings": [{"pair": "Mn–Mn", "distance_Å": 3.24, "neighbours": 1, "spins": "67% opposed", "J_meV": -0.48}, {"pair": "Mn–Mn", "distance_Å": 3.8, "neighbours": 2, "spins": "67% opposed", "J_meV": -6.01}, {"pair": "Mn–Mn", "distance_Å": 3.86, "neighbours": 2, "spins": "opposed", "J_meV": -1.96}, {"pair": "Mn–Mn", "distance_Å": 4.46, "neighbours": 2, "spins": "67% opposed", "J_meV": -0.31}, {"pair": "Mn–Mn", "distance_Å": 5.45, "neighbours": 2, "spins": "33% opposed", "J_meV": -0.63}, {"pair": "Mn–Mn", "distance_Å": 5.56, "neighbours": 2, "spins": "67% opposed", "J_meV": 0.68}, {"pair": "Mn–Mn", "distance_Å": 5.93, "neighbours": 2, "spins": "opposed", "J_meV": -0.74}, {"pair": "Mn–Mn", "distance_Å": 6.32, "neighbours": 2, "spins": "67% opposed", "J_meV": -1.07}]}, "measured": ["The measured magnetic order is antiferromagnetic, incommensurate, with k = (0, 0, 0.430), at 5 K, by neutron diffraction, on a powder (Ivanov et al., arXiv:1104.5560, 2011).", "The measured Néel temperature is about 23 K, by magnetic susceptibility, on a single crystal and a polycrystal (Ivanov et al., Materials Research Bulletin, 2011).", "The measured Weiss temperature is −120 K (quoted by Ivanov et al., arXiv:1304.0474, 2013).", "A real order can be non-collinear, or repeat over a longer distance than any of the few arrangements that are calculated.", "A measured Weiss temperature is the intercept of a fit, and depends on the range that is fitted and on the crystal field as well as on the exchange.", "Measured: Curie-Weiss temperature -125 K (Mg3TeO6 type, fit above about 100 K, magnetic susceptibility).", "Measured: Curie-Weiss temperature -120 K."], "ground_state": {"method": "r²SCAN+U", "program": "dft", "energy_above_hull_meV_per_atom": 9, "magnetic_order": "antiferromagnetic"}, "notes_on_the_results": {"notes": ["They are fitted to E = −Σ J e·e over pairs of unit vectors, so a positive J favours parallel spins. There are 16 couplings, out to 6.3 Å, which take in those of longer bonds. Of the couplings, 8 are too small to tell from none, and taken as none. The fit misses the energies by 0.27 meV per spin, where those energies span 15 meV per spin. So large a misfit could hide weak couplings that matter, so the results are rough.", "All of one atom's couplings add up to: Mn +9.60 meV. In such a sum each counts as positive where it favours this order. In the model, parallel spins lie 15 meV per spin above this order, with the structure held.", "Cooled in UppASD, the model ends in a spiral or canted state, 0.83 meV per spin below this order. That gain is 14.7% of the cooled state's energy. In that state the Mn–Mn pairs at 3.80 Å that are parallel in this order have a mean cosine of −0.49, and the Mn–Mn pairs at 3.80 Å that are opposed in this order have a mean cosine of −0.49.", "In a classical Monte Carlo (UppASD) the cooled state orders at 12 K, against 44 K in mean field. Since that state isn't the collinear order that was calculated, neither of its temperatures is given as a value."]}, "run_times": {"this_property": ["r²SCAN+U single point, 21 runs (spin-polarised): from 8 s (40 atoms, 3×3×3 k-mesh) to 39 s (40 atoms, 24 k-points) on 16 vCPUs (AMD EPYC), summing to 6.1 min.", "r²SCAN+U single point, 2 runs (20 atoms, 54 k-points, spin-polarised): 15 to 23 s each on 4 vCPUs (AMD EPYC).", "UppASD, classical Heisenberg Monte Carlo temperature scan with the model's ground state (12 spins and 90 couplings per cell, supercells of some thousands of spins): 39 s on 16 vCPUs (AMD EPYC).", "Together these used 1.8 vCPU-hours."]}}